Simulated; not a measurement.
{"series": "Ions by the loss of H from the acyl radicals XCO, in the gas", "what_changes": "the group X", "about": "These values are gathered from the members' own records, and the series may have further members that aren't given here. A pair of members is compared in the methods that have both. The methods disagree on it if two put it in opposite orders, each by more than any stated margin, and it's otherwise too close to tell if one is within that margin. Signs are counted likewise. A percentage is null where the mean size is within the margin. Agreement between methods doesn't show that they're right.", "quantities": [{"quantity": "the threshold at 0 K of dissociative attachment, with the electron on what is lost, in eV", "methods_and_checks": ["A threshold is the least energy that an electron has to bring for the parts at rest, with no barrier or resonance calculated, and a negative one means that the step gives out energy. Single points in PySCF, in a triple-zeta basis with diffuse functions (quadruple zeta for CCSD(T)), on ωB97X-D3(BJ) structures, with a shared spin–orbit shift and, unless the value is vertical, zero-point energy. A member may never have been made. Each ion has the lowest form that any start reached. Other isomers weren't searched for, and may lie lower. Thresholds of attachment aren't checked against measurements."], "members": [{"member": "e⁻ + HCO → CO + H⁻", "ωB97M-V": -0.15, "PBE0-D3(BJ)": 0.28, "r²SCAN-D4": 0.26, "B2GP-PLYP-D3(BJ)": 0.16, "CCSD(T)": -0.13}, {"member": "e⁻ + HOCO → CO2 + H⁻", "ωB97M-V": -0.8, "PBE0-D3(BJ)": -0.6, "r²SCAN-D4": -0.68, "B2GP-PLYP-D3(BJ)": -0.65, "CCSD(T)": -0.77}, {"member": "e⁻ + CH3CO → CH2=C=O + H⁻", "ωB97M-V": 0.99, "PBE0-D3(BJ)": 1.2, "r²SCAN-D4": 1.11, "B2GP-PLYP-D3(BJ)": 1.24, "CCSD(T)": 1.08}], "agreement": {"margin": 0.05, "all methods": {"on_each_member's_sign": {"agree": 2, "disagree": 1}, "on_each_pair's_order": {"agree": 3, "disagree": 0}}, "PBE0-D3(BJ) against ωB97M-V": {"on_each_member's_sign": {"agree": 2, "disagree": 1}, "on_each_pair's_order": {"agree": 3, "disagree": 0}, "mean_difference": 0.28, "mean_absolute_difference_as_percent_of_the_mean_size": 43.3, "mean_absolute_difference_in_changes_between_members_as_percent_of_their_mean_size": 12.8}, "r²SCAN-D4 against ωB97M-V": {"on_each_member's_sign": {"agree": 2, "disagree": 1}, "on_each_pair's_order": {"agree": 3, "disagree": 0}, "mean_difference": 0.217, "mean_absolute_difference_as_percent_of_the_mean_size": 33.5, "mean_absolute_difference_in_changes_between_members_as_percent_of_their_mean_size": 16.2}, "B2GP-PLYP-D3(BJ) against ωB97M-V": {"on_each_member's_sign": {"agree": 2, "disagree": 1}, "on_each_pair's_order": {"agree": 3, "disagree": 0}, "mean_difference": 0.237, "mean_absolute_difference_as_percent_of_the_mean_size": 36.6, "mean_absolute_difference_in_changes_between_members_as_percent_of_their_mean_size": 8.9}, "CCSD(T) against ωB97M-V": {"on_each_member's_sign": {"agree": 3, "disagree": 0}, "on_each_pair's_order": {"agree": 3, "disagree": 0}, "mean_difference": 0.0467, "mean_absolute_difference_as_percent_of_the_mean_size": 7.2, "mean_absolute_difference_in_changes_between_members_as_percent_of_their_mean_size": 3.9}}}, {"quantity": "the threshold at 0 K of dissociative ionisation, in eV", "methods_and_checks": ["A threshold is the least energy that an electron has to bring for the parts at rest, with no barrier or resonance calculated, and a negative one means that the step gives out energy. Single points in PySCF, in a triple-zeta basis with diffuse functions (quadruple zeta for CCSD(T)), on ωB97X-D3(BJ) structures, with a shared spin–orbit shift and, unless the value is vertical, zero-point energy. A member may never have been made. Each ion has the lowest form that any start reached. Other isomers weren't searched for, and may lie lower. The check that follows covers only the members that are marked as within it. On 16 measured thresholds of dissociative ionisation (of halomethanes, three hydrides and three carbonyls), ωB97M-V is off by a mean of 0.25 eV (2.1%), which passes the limit of 3% that was set beforehand, as do its trends."], "members": [{"member": "e⁻ + HCO → CO⁺ + H + 2 e⁻", "ωB97M-V": 14.83, "PBE0-D3(BJ)": 14.84, "r²SCAN-D4": 14.78, "B2GP-PLYP-D3(BJ)": 14.69, "CCSD(T)": 14.59}, {"member": "e⁻ + HOCO → CO2⁺ + H + 2 e⁻", "ωB97M-V": 13.64, "PBE0-D3(BJ)": 13.62, "r²SCAN-D4": 13.55, "B2GP-PLYP-D3(BJ)": 13.75, "CCSD(T)": 13.68}, {"member": "e⁻ + CH3CO → CH2=C=O⁺ + H + 2 e⁻", "ωB97M-V": 11.3, "PBE0-D3(BJ)": 11.31, "r²SCAN-D4": 11.24, "B2GP-PLYP-D3(BJ)": 11.25, "CCSD(T)": 11.36}], "agreement": {"margin": 0.05, "all methods": {"on_each_member's_sign": {"agree": 3, "disagree": 0}, "on_each_pair's_order": {"agree": 3, "disagree": 0}}, "PBE0-D3(BJ) against ωB97M-V": {"on_each_member's_sign": {"agree": 3, "disagree": 0}, "on_each_pair's_order": {"agree": 3, "disagree": 0}, "mean_difference": 0.0, "mean_absolute_difference_as_percent_of_the_mean_size": 0.1, "mean_absolute_difference_in_changes_between_members_as_percent_of_their_mean_size": 0.8}, "r²SCAN-D4 against ωB97M-V": {"on_each_member's_sign": {"agree": 3, "disagree": 0}, "on_each_pair's_order": {"agree": 3, "disagree": 0}, "mean_difference": -0.0667, "mean_absolute_difference_as_percent_of_the_mean_size": 0.5, "mean_absolute_difference_in_changes_between_members_as_percent_of_their_mean_size": 1.1}, "B2GP-PLYP-D3(BJ) against ωB97M-V": {"on_each_member's_sign": {"agree": 3, "disagree": 0}, "on_each_pair's_order": {"agree": 3, "disagree": 0}, "mean_difference": -0.0267, "mean_absolute_difference_as_percent_of_the_mean_size": 0.8, "mean_absolute_difference_in_changes_between_members_as_percent_of_their_mean_size": 7.1}, "CCSD(T) against ωB97M-V": {"on_each_member's_sign": {"agree": 3, "disagree": 0}, "on_each_pair's_order": {"agree": 3, "disagree": 0}, "mean_difference": -0.0467, "mean_absolute_difference_as_percent_of_the_mean_size": 0.9, "mean_absolute_difference_in_changes_between_members_as_percent_of_their_mean_size": 8.5}}}, {"quantity": "the threshold at 0 K of dissociative attachment, with the electron on what remains, in eV", "methods_and_checks": ["A threshold is the least energy that an electron has to bring for the parts at rest, with no barrier or resonance calculated, and a negative one means that the step gives out energy. Single points in PySCF, in a triple-zeta basis with diffuse functions (quadruple zeta for CCSD(T)), on ωB97X-D3(BJ) structures, with a shared spin–orbit shift and, unless the value is vertical, zero-point energy. A member may never have been made. Each ion has the lowest form that any start reached. Other isomers weren't searched for, and may lie lower. Thresholds of attachment aren't checked against measurements."], "members": [{"member": "e⁻ + HOCO → CO2⁻ + H", "ωB97M-V": 0.48, "PBE0-D3(BJ)": 0.45, "r²SCAN-D4": 0.42, "B2GP-PLYP-D3(BJ)": 0.42, "CCSD(T)": 0.5}, {"member": "e⁻ + CH3CO → CH2=C=O⁻ + H", "ωB97M-V": 2.1, "PBE0-D3(BJ)": 2.01, "r²SCAN-D4": 1.97, "B2GP-PLYP-D3(BJ)": 2.09, "CCSD(T)": 2.12}], "agreement": {"margin": 0.05, "all methods": {"on_each_member's_sign": {"agree": 2, "disagree": 0}, "on_each_pair's_order": {"agree": 1, "disagree": 0}}, "PBE0-D3(BJ) against ωB97M-V": {"on_each_member's_sign": {"agree": 2, "disagree": 0}, "on_each_pair's_order": {"agree": 1, "disagree": 0}, "mean_difference": -0.06, "mean_absolute_difference_as_percent_of_the_mean_size": 4.7, "mean_absolute_difference_in_changes_between_members_as_percent_of_their_mean_size": 3.7}, "r²SCAN-D4 against ωB97M-V": {"on_each_member's_sign": {"agree": 2, "disagree": 0}, "on_each_pair's_order": {"agree": 1, "disagree": 0}, "mean_difference": -0.095, "mean_absolute_difference_as_percent_of_the_mean_size": 7.4, "mean_absolute_difference_in_changes_between_members_as_percent_of_their_mean_size": 4.3}, "B2GP-PLYP-D3(BJ) against ωB97M-V": {"on_each_member's_sign": {"agree": 2, "disagree": 0}, "on_each_pair's_order": {"agree": 1, "disagree": 0}, "mean_difference": -0.035, "mean_absolute_difference_as_percent_of_the_mean_size": 2.7, "mean_absolute_difference_in_changes_between_members_as_percent_of_their_mean_size": 3.1}, "CCSD(T) against ωB97M-V": {"on_each_member's_sign": {"agree": 2, "disagree": 0}, "on_each_pair's_order": {"agree": 1, "disagree": 0}, "mean_difference": 0.02, "mean_absolute_difference_as_percent_of_the_mean_size": 1.6, "mean_absolute_difference_in_changes_between_members_as_percent_of_their_mean_size": 0.0}}}]}